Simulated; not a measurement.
{"formula": "C14H10Br2Cu2N4", "space_group": "C2/c", "property": "point defect", "of": {"defect": "O on N's site", "site": ["N", "8f", 0.0735, 0.268, 0.0862]}, "method": {"name": "r²SCAN+rVV10 supercell at one k-point, searched from several starting structures in PBEsol, corrected for its size, and set against HSE06's band edges", "program": "VASP 6.6.1, with our DFT code for the band edges and the permittivity, and pydefect 0.10.1 for the correction"}, "notes": ["Charges from +1 to −1 were calculated, in a supercell of 128 atoms whose images lie 10.6 Å apart. There, at one mean-value k-point, away from Γ, VASP relaxed eleven defect structures with PBEsol, and then, with r²SCAN+rVV10, the best at each charge that the defect held. A relaxation stops, often at its first step in the second functional, once it is predicted to gain under 4 meV more in the first or 8 meV in the second, and that gain is counted. One that runs out of steps may have up to 50 meV left. The size correction (after Kumagai and Oba) uses a static permittivity of 3.6 to 6.6 by axis. Of two sites it is on the one that is lowest at a charge of +1, by 0.12 eV in PBEsol. Its other charges were started only there, and on another site its levels may differ.", "Only the nearest neighbours are listed, so longer bonds may be left out.", "The remaining notes are on the crystal's structure and ground state.", "r²SCAN binds monovalent Cu in halides too weakly against divalent Cu and the metal, by 0.3 to 0.5 eV for each Cu atom in our tests against measurement. So it makes the real CuCl, CuBr and CuI unstable, and halides with less Cu too stable.", "r²SCAN+rVV10 puts Cu's and Ag's filled d levels too high, so such a compound's gap is typically 0.6 to 1.1 eV too narrow, and can close."], "caution": "Some of these results are doubtful; see the notes after them.", "values": {"host_band_gap_eV": 1.71, "stable_charges": [0], "further_charges_may_be_stable": true, "transition_levels": [], "formation_energy_with_fermi_level_at_valence_band_top_eV": {"0": 2.07}, "formation_energy_with_fermi_level_in_mid_gap_eV": 2.07, "growth_for_these_energies": {"chemical_potentials_from_elements_at_0_K_eV": {"O": -2.29, "N": 0.0}, "in_equilibrium_with": ["the phases into which the crystal would decompose, in its place", "elemental C", "solid C₃H₆N₆", "solid NH₄CH₂O₂N from the Materials Project"]}, "unpaired_electrons": {"0": 1}}, "structure": {"cell": {"a": 10.616, "b": 16.894, "c": 9.164, "beta": 112.8}, "sites": [["Cu", "8f", 0.02, 0.1578, 0.1233], ["C", "8f", 0.0017, 0.0735, 0.8263], ["C", "8f", 0.0206, 0.2098, 0.8331], ["C", "8f", 0.0727, 0.2777, 0.9394], ["C", "8f", 0.1266, 0.3252, 0.1937], ["C", "8f", 0.1272, 0.3452, 0.8986], ["C", "8f", 0.1727, 0.3963, 0.1576], ["C", "8f", 0.1733, 0.4062, 0.0072], ["N", "8f", 0.0194, 0.1408, 0.9076], ["N", "8f", 0.0735, 0.268, 0.0862], ["H", "8f", -0.0045, 0.0185, 0.884], ["H", "8f", 0.1308, 0.3131, 0.3117], ["H", "8f", 0.1349, 0.3496, 0.7846], ["H", "8f", 0.2095, 0.4423, 0.2465], ["H", "8f", 0.2132, 0.4601, 0.9774], ["Br", "8f", 0.1952, 0.1108, 0.3757]], "relaxed_in": "r²SCAN+rVV10", "starting_structure": "a measured one from the Crystallography Open Database"}, "ground_state": {"method": "r²SCAN+rVV10", "program": "our DFT code", "energy_above_hull_meV_per_atom": 246, "magnetic_order": "none"}, "notes_on_the_results": {"notes": ["Aligned by the mean electrostatic potential, HSE06's valence-band top lies 0.71 eV below r²SCAN+rVV10's, and its conduction-band bottom 0.24 eV above r²SCAN+rVV10's, whose gap is 0.77 eV with the supercell's settings. Unless it is said below, a deep level stays put while those edges move, so its depth changes by that edge's shift.", "At a charge of 0, with one unpaired electron and 72% of the atoms' spin on five C, one O, one N and one Cu, it has 2 C at 1.38 Å, where N had 2 C at 1.35 Å. At a charge of −1, it has 2 C at 1.37 to 1.41 Å, where N had 2 C at 1.35 Å.", "By these energies the crystal can't form from Br₂, H₂ and N₂ at 1000 K and 1 bar (−1.08 eV for Br, −0.71 eV for H and −1.03 eV for N), so, of the growths that its competing phases allow, the one that needs the least of those gases is taken, whether or not it is the best. These energies put the crystal 246 meV per atom above its competing phases of other formulas, so it is taken as level with them, which narrows the chemical potentials' range or fixes them.", "The energy at a charge of −1 turns on whether one of its orbitals shifts with a band edge from r²SCAN to HSE06, so neither that nor its levels are settled. The charge +1 would be stable if its energy weren't taken to move with the valence-band top from r²SCAN to HSE06. In our runs HSE06 gave about two thirds of such defects a positive charge, so any level near that band may be wrong, and +1 may be stable. Whether a charge more negative than 0 is stable isn't known, since that turns on an energy that this method can't give.", "These numbers aren't settled, and are only for information. With the Fermi level at the valence-band top, the formation energy came out at 3.66 eV at a charge of −1. Counted from the valence-band top, the runs put the level (0/−1) at 1.59 eV.", "With the Fermi level at the valence-band top, the formation energy is 3.09 eV at a charge of +1. By these runs that charge is never stable, and in a larger cell the defect may not keep it.", "No growth is in equilibrium with so unstable a crystal. Its own atoms' chemical potentials are on average 0.25 eV higher than those that are used, and one element's may be many times that, which would shift the formation energies, but not the levels."], "on_the_method": {"known_error": "Twenty donors' levels were 0.15 eV from measured ones on average, but the seven deeper than 0.1 eV were 0.4 off and the worst 1.4; formation energies were 0.5 eV off for Schottky and Frenkel pairs, nearly all in halides, and a like calculation of neutral oxygen vacancies was 0.8 eV off."}}, "run_times": {"this_property": ["Our DFT code, r²SCAN single point, 2 runs (64 atoms): 14 s (18 k-points) and 19 s (60 k-points) on 16 vCPUs (AMD EPYC).", "Our DFT code, r²SCAN single point with band energies, 3 runs (64 atoms): from 16 s (36 k-points, bands at 6 k-points) to 35 s (36 k-points, bands at 72 k-points) on 16 vCPUs, summing to 73 s.", "Our DFT code, HSE06 single point with band energies (64 atoms, 18 k-points, bands at 1 k-point): 6.3 min on 32 vCPUs (Intel Xeon).", "Our DFT code, r²SCAN DFPT Γ-point phonons, permittivity and Born charges with their ground state (64 atoms, 60 k-points, further k-points of its own for the field's response): 34 min on 16 vCPUs (Intel Xeon).", "pydefect, finite-size charge corrections, 11 runs: 2 to 3 s each on 4 vCPUs, summing to 24 s.", "Its runs, timed or not, include those on the perfect crystal, and any on an element, but not those behind its hull of competing phases."]}}